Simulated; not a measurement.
{"formula": "Cd2SiAs4", "space_group": "Pnma", "property": "point defect", "of": {"defect": "Cd vacancy"}, "method": {"name": "HSE06 supercell at one k-point, with the atoms held where r²SCAN left them after a search in PBEsol, and corrected for its size", "program": "VASP 6.6.1, with our DFT code for the band gap and the permittivities, and pydefect 0.10.1 for the correction"}, "notes": ["Charges from +2 to −2 were calculated, in a supercell of 56 atoms whose images lie 10.4 Å apart. There, at one mean-value k-point, away from Γ, VASP relaxed eleven defect structures with PBEsol, and then, with r²SCAN, the best at each charge that the defect held. A relaxation stops, often at its first step in the second functional, once it is predicted to gain under 4 meV more in the first or 8 meV in the second, and that gain is counted. One that runs out of steps may have up to 50 meV left. The size correction (after Kumagai and Oba) uses a static permittivity of 15.3 to 17.7 by axis.", "A shallow level's depth isn't the hybrid's own, since the model takes its mass and permittivity from the study in r²SCAN."], "caution": "Some of these results are doubtful; see the notes after them.", "values": {"host_band_gap_eV": 0.77, "stable_charges": [0, -1, -2], "further_charges_may_be_stable": true, "transition_levels": [{"charges": "0/-1", "above_valence_band_eV": 0.02, "below_conduction_band_eV": 0.75, "kind": "shallow acceptor"}, {"charges": "-1/-2", "above_valence_band_eV": 0.08, "below_conduction_band_eV": 0.69, "kind": "shallow acceptor"}]}, "structure": {"cell": {"a": 7.279, "b": 7.362, "c": 12.652}, "sites": [["Cd", "8d", 0.0986, 0.0158, 0.13], ["Si", "4c", 0.4187, 0.25, 0.9195], ["As", "4c", 0.1049, 0.25, 0.9625], ["As", "4c", 0.1099, 0.25, 0.4264], ["As", "8d", 0.0389, -0.005, 0.673]], "relaxed_in": "r²SCAN", "starting_structure": "a guess, made by putting other elements into another crystal's structure, and relaxing or resizing it with learned potentials"}, "ground_state": {"method": "r²SCAN", "program": "our DFT code", "energy_above_hull_meV_per_atom": 6, "magnetic_order": "none"}, "notes_on_the_results": {"notes": ["VASP then ran HSE06 on two of the defect's structures and on the perfect cell, with the atoms held. Those are the states that were stable in r²SCAN or might become so, and the hybrid hasn't tested any other charge. The valence-band top is the perfect cell's highest level, moved by r²SCAN's step from its k-point to the true top, and the gap of 0.8 eV is HSE06's by our DFT code.", "As the Fermi level rises through the gap, the defect's charge goes from 0 to −1, then −2. (0/−1) is shallow: no deeper state of its hole was found, and a hydrogen-like model with a calculated band mass of 0.4 free-electron masses binds it by roughly 0.02 eV. (−1/−2) is shallow: no deeper state of its hole was found, and a hydrogen-like model with a calculated band mass of 0.4 free-electron masses binds it by roughly 0.078 eV. No positive state was found to be stable in the gap.", "Counting from the valence-band top, the study from r²SCAN's energies, in the same gap, has (0/−1) shallow, about 0.02 eV from the valence-band top by a hydrogen-like model; (−1/−2) shallow, about 0.078 eV from the valence-band top by a hydrogen-like model.", "At a charge of −2, its 4 nearest As (at first 2.69 to 2.73 Å away) move by up to 0.2 Å inwards.", "In HSE06 some of the charge is in a band at a charge of −1, so that state is left out.", "These further numbers aren't settled. A state at a charge of −1 isn't counted, since some of the charge is in a band. If it is counted, then by HSE06's own states, at −1 and −2, (−1/−2) lies 0.03 eV above the valence-band top. The energy of so spread a hole depends on the cell. At its one k-point, the perfect crystal's highest filled level lies 0.42 eV below the valence-band top, and the hole gains up to 0.10 eV by exchange with itself.", "The study in r²SCAN has these doubts, which the hybrid hasn't tested. Two or more of the vacancy's holes can bond the anions around it in many ways, and the search began from few of those. In our tests on cations' vacancies a wider one lowered some states by over 1 eV, and changed the stable charges of 25 of 38, mostly by adding a positive one low in the gap. So at the charges that hold that many holes the energy may be too high, and a stable charge or a level may be missing or wrong.", "The remaining notes are on the crystal's structure and ground state.", "At its size, the gap in r²SCAN is typically 20 to 40% too narrow, by our tests, and can be under half the real one."], "on_the_method": {"known_error": "This sort of defect wasn't checked systematically, but donors' levels deeper than 0.1 eV were 0.3 eV from measured ones on average, and anion vacancies' 0.5 eV."}}, "run_times": {"this_property": ["Our DFT code, r²SCAN single point (28 atoms, 18 k-points): 19 s on 4 vCPUs (Intel Xeon).", "Our DFT code, HSE06 single point with band energies (28 atoms, 24 k-points, bands at 4 k-points): 5.4 min on 32 vCPUs (Intel Xeon).", "Our DFT code, r²SCAN single point with band energies (28 atoms, 32 k-points, bands at 4 k-points): 17 s on 16 vCPUs (Intel Xeon).", "Our DFT code, r²SCAN DFPT Γ-point phonons, permittivity and Born charges with their ground state (28 atoms, 36 k-points, 144-point k-mesh for the density and further k-points of its own for the field's response): 10 min on 16 vCPUs (Intel Xeon).", "pydefect, finite-size charge corrections, 11 runs: 2 to 3 s each on 4 vCPUs (AMD EPYC), summing to 27 s.", "Its runs, timed or not, include those on the perfect crystal, and the semilocal search for the defect's structures."]}}